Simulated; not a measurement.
{"formula": "RuAu5Zn6", "space_group": "Cmmm", "property": "orbital make-up of the electronic states", "method": {"name": "r²SCAN, with Löwdin's projections of the states", "program": "our DFT code", "known_error": "In our tests on 61 crystals, our DFT code and VASP agreed within 0.05 eV on a centre and 1 point on a share nine times in ten, but another choice of orbitals often changes a share by 10 to 60% of itself, and typically moves a centre by 0.1 eV, or by 0.3 for an early metal's d and 0.7 for a metal's p."}, "notes": ["Our DFT code projects the states on free atoms' orbitals, made orthogonal by Löwdin's method, and our own script averages over energy, so counts and shares are approximate.", "A shell's centre is the mean energy of the middle 80% of its filled states, over all its element's atoms, and its marks are the means around their 10% and 90% points. Its count includes its share of the bonds, so a formally empty shell has one too.", "In our tests against measurement (in arXiv:1505.05245 and arXiv:2007.11150), r²SCAN put the d states of Zn and Cd 1.6 to 3.2 eV too high.", "Energies are from the Fermi level, and states are counted down to −12 eV, or −17 for Zn 3d. A shell may have gaps between its marks, so its centre is a mean and needn't be a level. Weight in a distant band can pull a mark far out, and the centre too.", "Densities of states are of both spins, and are converged to about 5%, except beside narrow peaks and in dips. Those at the Fermi level are averaged over about 0.1 eV, so beside a steep edge they take in its tail.", "These states are calculated without spin–orbit coupling, which would split Au 5d."], "caution": "Some of these results are doubtful; see the notes after them.", "values": {"filled_shells": {"Ru 4d": {"electrons_per_atom": 8.0, "centre_eV": -1.91, "lower_mark_eV": -5.2, "upper_mark_eV": -0.6}, "Au 5d": {"electrons_per_atom": 9.8, "centre_eV": -5.29, "lower_mark_eV": -7.3, "upper_mark_eV": -3.7}, "Zn 3d": {"electrons_per_atom": 10.0, "centre_eV": -7.82, "lower_mark_eV": -8.3, "upper_mark_eV": -6.8}}, "states_at_the_fermi_level_per_eV_per_atom": 0.34, "mean_states_per_eV_per_atom_in_ranges_from_the_fermi_level": {"−1.5 to 0 eV": 0.38, "−0.3 to 0 eV": 0.3, "0 to 0.3 eV": 0.34, "0 to 1.5 eV": 0.29}, "shares_at_the_fermi_level_percent": {"Ru 4d": 29, "Au 5d": 11, "Zn 3d": 1, "the rest": 59}, "states_at_the_fermi_level_per_eV_per_atom_of_its_element": {"Ru 4d": 1.18, "Au 5d": 0.087, "Zn 3d": 0.007}}, "structure": {"cell": {"a": 4.085, "b": 12.354, "c": 7.236}, "sites": [["Ru", "2a", 0, 0, 0], ["Au", "2d", 0, 0, 0.5], ["Au", "4i", 0, 0.3322, 0], ["Au", "4j", 0, 0.3298, 0.5], ["Zn", "4l", 0, 0.5, 0.2389], ["Zn", "8n", 0, 0.1592, 0.2436]], "relaxed_in": "r²SCAN", "starting_structure": "a calculated one from the Alexandria database"}, "ground_state": {"method": "r²SCAN", "program": "our DFT code", "energy_above_hull_meV_per_atom": 38, "magnetic_order": "none"}, "notes_on_the_results": {"notes": ["Within 1.5 eV of the Fermi level the density of states, per eV and atom and averaged over about 0.1 eV, is highest (0.49) at −0.90 eV. Within 1.5 eV of the Fermi level it is lowest (0.23) at the upper end of that range.", "The rest of the states lies in shells that aren't named, such as most elements' outer s, or in no orbital, as between the atoms. At the Fermi level it is so large that the named shells are a poor description. Most metals' empty p shells aren't projected on, so their neighbours' counts and shares take in part of that weight."]}, "run_times": {"this_property": ["Our DFT code, r²SCAN single point with density of states (12 atoms, 405 k-points, 2,601-point k-mesh for the density of states): 48 s on 16 vCPUs (AMD EPYC)."]}}